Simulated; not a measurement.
{"material": "amorphous SiO₂/largely crystalline HfO₂ with an oxide layer of 50% B and 50% Ba, at 10.9×10¹⁴ cations/cm²", "family": "thinner and thicker dipole layers between amorphous silica and largely crystalline hafnia", "design": {"dopant": "B", "codopant": "Ba", "share": 50, "cations": 12}, "added_cations_1e14_per_cm2": {"B": 5.44, "Ba": 5.44}, "method": "Learned potentials made this structure. NEP89 quenched the two films, and PET-MAD relaxed them, and then, with every mass set to 25 u, melted the middle of the stack at 5000 K, held it at 3200 K for 4.5 ps, cooled it to 1400 K in 9 ps and then to 100 K, and relaxed it. r²SCAN at 500 eV (PAW, Γ point, dipole correction) then relaxed it for up to 12 steps, towards 0.12 eV/Å. Atoms tagged 0 stayed where the potentials put them, and those tagged 2 moved as one body. The undoped stacks' and crystalline oxides' values were calculated beforehand in the DFT code, with the same PAW files. A threshold shift is the vacuum step of a blank, which is the same stack with a layer of HfO₂, less this stack's. The blank's layer has as many cations as this one. What HSE06 adds to the blank is taken from a blank with eight. No cell was tested for whether bonds still join the silica to the hafnia.", "check_against_measurements": "At this dose the method failed its check. With La, Al and Y, mean shifts from the blank were 0.37 V off, where predicting no shift gives 0.29, though the three came out in the measured order. From the stack with no layer, which wasn't the check's zero, they were 0.20 V off. The measured values were interpolated or scaled from other doses, and the other elements and quantities are unchecked at this one. No measured shift was compared for B. No measured shift was compared for Ba.", "limits": "There is no silicon channel, gate metal or fixed charge, and the layer was put at the interface by hand. The potentials have no explicit long-range electrostatics. PET-MAD's energies favour large dipoles more than r²SCAN's do, so it probably exaggerates differences between layers. The slab's free faces can set its gap. The melt's height is fixed by an assumed volume for each oxide, which the added thickness mostly repeats.", "note": "This is one small glass. Its step scatters from glass to glass by 0.6 to 1.2 V, depending on the layer, so only the mean of many is a prediction. A state's shares are as the DFT code divides it among the atoms, and another division would give other shares.", "zero_of_the_shifts": "The blank only adds HfO₂ to HfO₂, which should shift nothing, yet its vacuum step lies 0.41 ± 0.05 V from that of the stack with no layer, for an unknown cause. So the zero of these shifts is unsure by about that much, and those from the blank were mostly more negative than the measured ones.", "threshold_shift_of_all_cells_V": {"mean": -1.171, "standard_error": 0.091, "cells": 126, "mean_from_the_stack_with_no_layer": -0.758}, "r2SCAN": {"vacuum_step_hafnia_less_silica_eV": 1.232, "slab_gap_eV": 4.003, "highest_filled_state_shares": {"Si": 0.01, "O": 0.92, "Hf": 0.01, "B": 0.03, "Ba": 0.03}, "lowest_empty_state_shares": {"Si": 0.24, "O": 0.68, "Hf": 0.03, "B": 0.01, "Ba": 0.03}, "threshold_shift_V": -1.971, "largest_force_left_eV_per_angstrom": 0.087, "dopants": {"B": {"effective_coordination_number": 2.77, "oxygen_bond_angstrom": 1.349, "share_of_its_oxygens_on_Si": 0.12, "share_of_its_oxygens_on_Hf": 0.65}, "Ba": {"effective_coordination_number": 5.66, "oxygen_bond_angstrom": 2.712, "share_of_its_oxygens_on_Si": 0.39, "share_of_its_oxygens_on_Hf": 0.54}}, "Si_O_Si_bridges": 42, "oxygens_on_one_Si": 12, "O_O_bonds": 0}, "structure_from_the_learned_potentials": {"cell_angstrom": [10.5, 10.5, 32.0], "elements": "Si O O Si Si Si Si O O Si Si O Si O O O O O O Si O O Si O O O O Si O Si O Si O O O O O O Si O O O Si O Si O Si Si O Si O Si Si O O Si O O O O O O O Si O Si O O O O O O O O O O Hf O O O O O O Hf Hf O Hf Hf Hf Hf O Hf O O Hf Hf Hf O O O O O O Hf Hf O O O O O O O Hf O O Hf O O O O O Hf O Hf O O O O O O O Hf O Hf O Hf Hf O O O Hf O Hf Hf O B O O Ba O O B O Ba O B Ba O B O Ba O O Ba B O O B O Ba O", "tags": "111001111100101010001101100110101000101010111000011100101001101101110101111211211211111112111211211121221121112122111221211122121221121121112211111111111111111111111111111", "positions_angstrom": [[3.372, 9.903, 18.682], [4.187, 4.449, 10.917], [4.137, 7.105, 10.742], [3.596, 3.694, 6.882], [5.059, 10.08, 8.702], [7.133, 4.339, 12.509], [3.49, 5.806, 11.45], [8.314, 9.334, 13.827], [2.054, 2.535, 12.537], [9.308, 8.371, 13.064], [6.963, 6.134, 8.469], [6.933, 4.547, 8.76], [0.328, 0.07, 11.44], [4.485, 0.013, 5.492], [6.364, 1.052, 14.049], [4.47, 0.942, 8.006], [1.922, 0.236, 11.375], [0.477, 1.61, 8.149], [4.698, 9.013, 7.554], [1.615, 8.083, 7.341], [4.214, 2.408, 14.949], [10.211, 5.775, 9.628], [4.222, 6.594, 6.835], [0.089, 4.125, 11.758], [7.77, 3.559, 11.162], [10.227, 4.294, 7.491], [6.672, 10.283, 8.868], [4.473, 8.577, 11.372], [4.344, 1.334, 12.454], [5.058, 1.201, 6.488], [8.281, 4.643, 13.584], [3.952, 9.093, 6.09], [10.061, 10.471, 10.004], [4.401, 7.62, 5.554], [2.312, 8.982, 6.132], [0.42, 6.954, 7.268], [1.922, 5.8, 11.031], [8.428, 6.353, 7.767], [4.282, 3.219, 9.889], [5.656, 6.439, 7.577], [10.481, 9.292, 12.331], [4.059, 3.789, 8.43], [2.937, 1.467, 11.685], [3.251, 2.046, 10.223], [7.174, 3.253, 9.675], [4.502, 2.638, 6.038], [7.608, 0.792, 7.97], [0.862, 3.185, 7.966], [8.03, 2.126, 8.841], [7.053, 7.189, 11.366], [3.036, 8.458, 18.01], [0.772, 4.862, 10.45], [9.959, 5.845, 8.007], [2.048, 3.235, 6.866], [10.183, 1.442, 12.104], [10.395, 0.1, 8.403], [6.964, 7.067, 9.763], [1.39, 3.783, 9.393], [3.802, 5.15, 6.234], [4.476, 9.686, 10.138], [3.613, 9.006, 12.59], [8.996, 0.065, 7.54], [9.83, 4.239, 19.86], [5.147, 2.042, 13.732], [0.916, 9.347, 8.142], [0.46, 2.774, 12.666], [5.757, 2.538, 9.999], [6.088, 8.444, 11.765], [6.688, 1.162, 6.653], [6.571, 5.781, 11.996], [2.917, 7.122, 7.75], [10.098, 7.216, 13.865], [3.875, 7.077, 23.157], [7.151, 9.904, 20.404], [9.258, 10.072, 21.853], [6.707, 0.302, 26.508], [6.739, 6.453, 18.589], [4.415, 9.792, 19.914], [8.636, 6.078, 24.868], [8.392, 5.42, 17.886], [3.816, 10.348, 22.657], [9.901, 4.038, 24.127], [9.895, 0.848, 19.747], [9.93, 2.518, 18.623], [10.163, 5.216, 14.138], [0.629, 6.248, 21.482], [0.741, 10.117, 20.695], [5.345, 6.458, 22.025], [0.038, 2.411, 23.038], [5.234, 5.878, 25.378], [2.397, 7.569, 20.546], [5.556, 2.329, 23.495], [6.392, 8.254, 22.325], [3.547, 9.469, 25.336], [5.413, 10.027, 21.575], [10.323, 6.006, 23.531], [7.573, 7.656, 24.162], [1.275, 3.677, 21.956], [0.106, 3.166, 14.158], [6.385, 6.035, 23.695], [6.619, 4.879, 26.352], [3.953, 2.773, 22.216], [0.339, 7.579, 24.632], [5.467, 9.92, 25.318], [3.419, 6.789, 19.017], [9.062, 7.577, 22.699], [7.38, 2.744, 24.419], [3.485, 4.869, 20.467], [6.144, 4.276, 21.796], [4.817, 6.326, 17.532], [1.958, 2.541, 24.253], [1.081, 8.535, 22.16], [2.711, 0.613, 24.081], [6.032, 7.949, 25.488], [1.691, 5.382, 14.264], [8.368, 8.283, 20.716], [10.189, 8.521, 19.95], [6.352, 0.334, 23.701], [4.592, 4.165, 24.355], [7.856, 8.065, 18.741], [3.48, 6.61, 25.88], [2.796, 4.04, 23.374], [1.973, 10.487, 19.222], [8.137, 1.072, 20.875], [8.515, 9.335, 24.779], [9.859, 0.87, 24.223], [1.758, 5.791, 18.504], [8.871, 2.465, 26.458], [7.785, 6.251, 20.618], [1.807, 5.704, 23.846], [4.427, 1.356, 24.905], [7.867, 4.233, 20.552], [6.255, 4.443, 19.253], [8.149, 0.994, 25.339], [5.239, 6.991, 20.049], [10.16, 9.372, 23.592], [8.273, 4.121, 25.553], [8.82, 2.698, 21.942], [1.168, 0.823, 22.289], [6.069, 1.57, 21.447], [2.43, 7.737, 24.636], [1.425, 9.668, 24.384], [4.836, 3.36, 20.402], [1.328, 4.596, 20.108], [0.253, 1.304, 16.981], [1.347, 7.429, 21.369], [5.942, 3.431, 13.14], [3.657, 5.9, 13.044], [6.136, 3.871, 16.204], [9.103, 3.35, 16.976], [9.909, 5.367, 16.079], [5.37, 7.101, 16.449], [6.734, 6.917, 16.494], [7.341, 0.362, 11.925], [4.43, 2.313, 18.767], [4.93, 1.398, 17.838], [2.182, 3.309, 16.226], [3.807, 5.102, 15.288], [9.105, 4.7, 16.997], [4.071, 0.316, 17.517], [6.677, 9.797, 15.923], [0.635, 9.497, 16.086], [6.09, 1.532, 17.217], [2.558, 8.25, 14.6], [0.466, 0.144, 16.556], [1.336, 3.057, 18.842], [8.537, 7.628, 11.8], [3.089, 5.376, 14.219], [7.97, 2.468, 19.447], [10.284, 7.484, 17.674], [4.76, 8.018, 15.719]]}, "structure_after_r2SCAN": {"cell_angstrom": [10.5, 10.5, 32.0], "elements": "Si O O Si Si Si Si O O Si Si O Si O O O O O O Si O O Si O O O O Si O Si O Si O O O O O O Si O O O Si O Si O Si Si O Si O Si Si O O Si O O O O O O O Si O Si O O O O O O O O O O Hf O O O O O O Hf Hf O Hf Hf Hf Hf O Hf O O Hf Hf Hf O O O O O O Hf Hf O O O O O O O Hf O O Hf O O O O O Hf O Hf O O O O O O O Hf O Hf O Hf Hf O O O Hf O Hf Hf O B O O Ba O O B O Ba O B Ba O B O Ba O O Ba B O O B O Ba O", "tags": "111001111100101010001101100110101000101010111000011100101001101101110101111211211211111112111211211121221121112122111221211122121221121121112211111111111111111111111111111", "positions_angstrom": [[3.01, 10.074, 18.624], [4.156, 4.441, 10.928], [4.111, 7.093, 10.786], [3.596, 3.694, 6.882], [5.059, 10.08, 8.702], [7.134, 4.341, 12.514], [3.465, 5.792, 11.495], [8.255, 9.256, 13.834], [2.037, 2.539, 12.526], [9.273, 8.342, 13.047], [6.963, 6.134, 8.469], [6.933, 4.547, 8.76], [0.31, 0.079, 11.447], [4.485, 0.013, 5.492], [6.359, 1.032, 14.014], [4.47, 0.942, 8.006], [1.905, 0.235, 11.38], [0.477, 1.61, 8.149], [4.698, 9.013, 7.554], [1.615, 8.083, 7.341], [4.203, 2.342, 14.931], [10.213, 5.778, 9.622], [4.222, 6.594, 6.835], [0.068, 4.094, 11.718], [7.763, 3.561, 11.157], [10.227, 4.294, 7.491], [6.672, 10.283, 8.868], [4.46, 8.574, 11.387], [4.347, 1.362, 12.42], [5.058, 1.201, 6.488], [8.304, 4.659, 13.554], [3.952, 9.093, 6.09], [10.06, 10.479, 10.0], [4.401, 7.62, 5.554], [2.312, 8.982, 6.132], [0.42, 6.954, 7.268], [1.904, 5.799, 11.045], [8.428, 6.353, 7.767], [4.263, 3.216, 9.896], [5.656, 6.439, 7.577], [10.432, 9.305, 12.331], [4.059, 3.789, 8.43], [2.924, 1.469, 11.683], [3.229, 2.037, 10.208], [7.164, 3.251, 9.679], [4.502, 2.638, 6.038], [7.608, 0.792, 7.97], [0.862, 3.185, 7.966], [8.03, 2.126, 8.841], [7.034, 7.182, 11.364], [2.698, 8.624, 17.964], [0.765, 4.857, 10.45], [9.959, 5.845, 8.007], [2.048, 3.235, 6.866], [10.172, 1.443, 12.121], [10.395, 0.1, 8.403], [6.944, 7.072, 9.756], [1.39, 3.783, 9.393], [3.802, 5.15, 6.234], [4.471, 9.66, 10.124], [3.603, 9.044, 12.589], [8.996, 0.065, 7.54], [9.494, 4.4, 19.8], [5.155, 2.044, 13.717], [0.916, 9.347, 8.142], [0.445, 2.787, 12.668], [5.743, 2.541, 9.985], [6.074, 8.435, 11.769], [6.688, 1.162, 6.653], [6.554, 5.774, 11.987], [2.917, 7.122, 7.75], [10.104, 7.199, 13.813], [3.572, 7.251, 23.11], [6.814, 10.113, 20.356], [8.924, 10.28, 21.787], [6.371, 0.526, 26.45], [6.405, 6.632, 18.531], [4.077, 10.017, 19.839], [8.301, 6.303, 24.81], [8.179, 5.718, 17.857], [3.49, 10.591, 22.592], [9.565, 4.262, 24.069], [9.554, 1.062, 19.682], [9.579, 2.706, 18.538], [10.132, 5.218, 14.24], [0.29, 6.456, 21.423], [0.392, 10.331, 20.646], [5.054, 6.666, 21.985], [-0.291, 2.638, 23.0], [4.899, 6.103, 25.32], [2.119, 7.739, 20.555], [5.217, 2.566, 23.438], [6.057, 8.47, 22.269], [3.212, 9.694, 25.278], [5.078, 10.247, 21.514], [9.984, 6.233, 23.485], [7.238, 7.881, 24.104], [0.946, 3.896, 21.899], [0.095, 3.181, 14.161], [6.078, 6.235, 23.644], [6.283, 5.104, 26.294], [3.62, 3.036, 22.137], [0.003, 7.804, 24.574], [5.131, 10.145, 25.26], [3.075, 6.946, 18.988], [8.722, 7.797, 22.64], [7.045, 2.969, 24.36], [3.135, 4.979, 20.219], [5.795, 4.479, 21.72], [4.446, 6.449, 17.515], [1.623, 2.766, 24.195], [0.74, 8.746, 22.093], [2.375, 0.838, 24.022], [5.697, 8.173, 25.43], [1.649, 5.418, 14.35], [8.031, 8.49, 20.654], [9.842, 8.735, 19.884], [6.016, 0.558, 23.643], [4.257, 4.39, 24.297], [7.468, 8.281, 18.663], [3.145, 6.834, 25.822], [2.462, 4.269, 23.33], [1.611, 10.671, 19.148], [7.801, 1.279, 20.81], [8.18, 9.56, 24.721], [9.524, 1.094, 24.165], [1.339, 6.064, 18.503], [8.536, 2.69, 26.399], [7.47, 6.454, 20.567], [1.472, 5.929, 23.788], [4.092, 1.58, 24.846], [7.561, 4.432, 20.528], [5.978, 4.634, 19.188], [7.813, 1.219, 25.281], [4.91, 7.153, 19.999], [9.826, 9.594, 23.542], [7.937, 4.346, 25.495], [8.479, 2.903, 21.886], [0.818, 1.041, 22.224], [5.716, 1.783, 21.368], [2.095, 7.962, 24.578], [1.09, 9.893, 24.326], [4.533, 3.539, 20.309], [0.97, 4.782, 20.036], [-0.171, 1.465, 16.887], [1.024, 7.625, 21.327], [5.948, 3.426, 13.13], [3.599, 5.871, 13.087], [5.988, 3.811, 16.399], [8.7, 3.597, 16.921], [9.784, 5.523, 16.129], [5.004, 7.093, 16.369], [6.37, 6.877, 16.412], [7.37, 0.349, 11.949], [4.237, 2.526, 18.567], [4.683, 1.438, 17.793], [2.193, 3.16, 16.338], [3.779, 4.99, 15.31], [8.853, 4.948, 16.991], [3.663, 0.513, 17.451], [6.422, 9.712, 15.86], [0.36, 9.729, 15.888], [5.894, 1.349, 17.274], [2.259, 8.305, 14.479], [0.1, 0.344, 16.391], [0.986, 3.246, 18.742], [8.528, 7.618, 11.762], [3.047, 5.351, 14.284], [7.627, 2.677, 19.386], [10.007, 7.752, 17.622], [4.423, 8.008, 15.607]]}, "run_times": ["melt and quench of 2 cells with the learned potential PET-MAD, 64 runs (171 atoms): 2,115 to 7,243 s each on 4 vCPUs (AMD EPYC, Intel Xeon).", "r²SCAN relaxation, 126 runs (171 atoms): 145 to 894 s each on 16 vCPUs (AMD EPYC, Intel Xeon).", "HSE06 single point, 4 runs (171 atoms): 556 to 896 s each on 16 vCPUs (AMD EPYC, Intel Xeon)."]}